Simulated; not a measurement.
{"formula": "Cs2PdI2Cl2", "space_group": "Cmmm", "property": "spin–orbit splittings at the band edges", "method": {"name": "r²SCAN with spin–orbit coupling", "program": "dft", "known_error": "In our tests on 11 semiconductors with no atom heavier than tellurium, r²SCAN's split-off energies were typically 5% under the measured ones (in Carrier and Wei, arXiv:cond-mat/0403409), while its gaps are usually too narrow, and its spin splittings have had only one test against measurement (Sakano et al., arXiv:1205.3005)."}, "notes": ["The bands, and so the gap, were made self-consistent with spin–orbit coupling, with no atom moved.", "The crystal has an inversion, which with time reversal keeps every level twofold, so no band's spins are split.", "Coordinates of k are in the reciprocal axes of the conventional cell.", "The remaining notes are on the crystal's structure and ground state.", "In our tests on compounds of Rh, Ir, Pd, Pt or Au with oxygen or a halogen, the gap in r²SCAN+rVV10 was typically 30 to 50% narrower than HSE06's, which may itself be too wide.", "With spin–orbit coupling a gap in r²SCAN+rVV10 is usually too narrow, so it needn't be nearer the real one than the gap without."], "structure": {"cell": {"a": 9.458, "b": 12.024, "c": 4.876}, "sites": [["Cs", "4e", 0.25, 0.25, 0], ["Pd", "2c", 0.5, 0, 0.5], ["I", "4h", 0.2199, 0, 0.5], ["Cl", "4j", 0, 0.3069, 0.5]], "relaxed_in": "r²SCAN+rVV10", "starting_structure": "a calculated one from the Open Quantum Materials Database"}, "values": {"r²SCAN_gap_without_the_coupling_eV": 1.25, "r²SCAN_gap_with_the_coupling_eV": 1.12, "valence_top_at": "zone-boundary point k = (0, 1, 0)", "conduction_bottom_at": "zone-boundary point k = (0, 1, 0)", "valence_spin_splitting_meV": 0, "valence_spin_splitting_coefficient_α_eV_Å": 0, "conduction_spin_splitting_meV": 0, "conduction_spin_splitting_coefficient_α_eV_Å": 0}, "ground_state": {"method": "r²SCAN+rVV10", "program": "dft", "energy_above_hull_meV_per_atom": 44, "magnetic_order": "none"}, "notes_on_the_results": {"notes": ["Without the coupling, neither edge is a threefold level that lies clear of the other bands, so no split-off energy is given."]}, "run_times": {"this_property": ["r²SCAN single point, 2 runs (7 atoms): 9 s (32 k-points) and 18 s (128 k-points) on 4 vCPUs (Intel Xeon).", "r²SCAN single point with band energies, 2 runs (7 atoms, 32 k-points): 11 s (bands at 4 k-points) and 22 s (bands at 59 k-points) on 4 vCPUs (Intel Xeon).", "r²SCAN+SOC single point with band energies (7 atoms, 32 k-points, with a search for the band edges over many further k-points): 22 s on 16 vCPUs (Intel Xeon).", "Together these used 9.9 vCPU-minutes."]}}